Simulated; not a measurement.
{"formula": "C13H16FN5O2S2", "space_group": "P-1", "property": "spin–orbit splittings at the band edges", "method": {"name": "r²SCAN with spin–orbit coupling", "program": "dft", "known_error": "In our tests on 11 semiconductors with no atom heavier than tellurium, r²SCAN's split-off energies were typically 5% under the measured ones (in Carrier and Wei, arXiv:cond-mat/0403409), while its gaps are usually too narrow, and its spin splittings have had only one test against measurement (Sakano et al., arXiv:1205.3005)."}, "notes": ["The bands, and so the gap, were made self-consistent with spin–orbit coupling, with no atom moved.", "The crystal has an inversion, which with time reversal keeps every level twofold, so no band's spins are split.", "Coordinates of k are in the reciprocal axes of the conventional cell.", "The remaining notes are on the crystal's structure and ground state.", "In a crystal of molecules, the gap in r²SCAN+rVV10 was typically 35 to 45% narrower than by G₀W₀ in our tests."], "structure": {"cell": {"a": 8.727, "b": 9.851, "c": 9.826, "alpha": 91.05, "beta": 105.74, "gamma": 111.91}, "sites": [["C", "2i", -0.0067, 0.2466, 0.2891], ["C", "2i", 0.061, 0.288, 0.4501], ["C", "2i", 0.252, 0.6859, 0.7917], ["C", "2i", 0.281, 0.0572, 0.7262], ["C", "2i", 0.2707, 0.731, 0.1613], ["C", "2i", 0.2953, 0.9489, 0.8317], ["C", "2i", 0.2816, 0.8216, 0.277], ["C", "2i", 0.3126, 0.6091, 0.1846], ["C", "2i", 0.3332, 0.7925, 0.4162], ["C", "2i", 0.3625, 0.5815, 0.3241], ["C", "2i", 0.3737, 0.6699, 0.4406], ["C", "2i", 0.4091, 0.2006, 0.1494], ["C", "2i", 0.4204, 0.6849, 0.8398], ["H", "2i", -0.0028, 0.196, 0.5024], ["H", "2i", 0.0189, 0.1521, 0.2591], ["H", "2i", 0.0387, 0.3838, 0.4829], ["H", "2i", 0.0579, 0.337, 0.2345], ["H", "2i", 0.1467, 0.0418, 0.6759], ["H", "2i", 0.153, 0.1384, 0.0387], ["H", "2i", 0.1999, 0.3144, 0.4868], ["H", "2i", 0.2273, 0.755, 0.0539], ["H", "2i", 0.2435, 0.9658, 0.9177], ["H", "2i", 0.3381, 0.0472, 0.6427], ["H", "2i", 0.2936, 0.2941, -0.0086], ["H", "2i", 0.3075, 0.5358, 0.0986], ["H", "2i", 0.349, 0.1695, 0.7824], ["H", "2i", 0.3413, 0.864, 0.5051], ["H", "2i", 0.4294, 0.964, 0.878], ["H", "2i", 0.4139, 0.6437, 0.5473], ["O", "2i", 0.0875, 0.9336, 0.1111], ["O", "2i", 0.1887, 0.0176, 0.3703], ["N", "2i", 0.1942, 0.7939, 0.7669], ["N", "2i", 0.2732, 0.4435, 0.8394], ["N", "2i", 0.2744, 0.216, 0.0581], ["N", "2i", 0.4048, 0.0986, 0.2351], ["N", "2i", 0.4201, 0.5505, 0.8662], ["S", "2i", 0.1089, 0.5043, 0.7795], ["S", "2i", 0.226, 0.9748, 0.2457], ["F", "2i", 0.399, 0.4613, 0.3469]], "relaxed_in": "r²SCAN+rVV10", "starting_structure": "a measured one from the Crystallography Open Database"}, "values": {"r²SCAN_gap_without_the_coupling_eV": 3.33, "r²SCAN_gap_with_the_coupling_eV": 3.33, "valence_top_at": "near k = (−0.54, 0.13, 0.13)", "conduction_bottom_at": "Γ", "valence_spin_splitting_meV": 0, "valence_spin_splitting_coefficient_α_eV_Å": 0, "conduction_spin_splitting_meV": 0, "conduction_spin_splitting_coefficient_α_eV_Å": 0}, "ground_state": {"method": "r²SCAN+rVV10", "program": "dft", "energy_above_hull_meV_per_atom": 274, "magnetic_order": "none"}, "notes_on_the_results": {"notes": ["Without the coupling, neither edge is a threefold level that lies clear of the other bands, so no split-off energy is given.", "The remaining notes are on the crystal's structure and ground state.", "Its volume ends 7% smaller than in the measured structure from which it began. The calculation leaves out thermal and zero-point expansion."]}, "run_times": {"this_property": ["r²SCAN single point, 2 runs (78 atoms): 19 s (12 k-points) and 42 s (60 k-points) on 16 vCPUs (Intel Xeon).", "r²SCAN single point with band energies, 2 runs (78 atoms, 12 k-points): 22 s (bands at 68 k-points) and 50 s (bands at 69 k-points) on 16 vCPUs.", "r²SCAN+SOC single point with band energies (78 atoms, 12 k-points, with a search for the band edges over many further k-points): 90 s on 16 vCPUs (Intel Xeon).", "Together these used 59 vCPU-minutes."]}}